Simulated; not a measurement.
{"formula": "Ag6CrSiO8", "space_group": "I4_1/amd", "property": "Seebeck coefficient against doping and temperature", "of": {"carriers": "electrons"}, "method": {"name": "Boltzmann equation at a constant relaxation time, on HSE06's bands with spin–orbit coupling, as our own script fitted them to its levels and r²SCAN's", "program": "The DFT code and BoltzTraP2 26.3.1", "known_error": "In our tests on five undoped semimetals at 300 K, it had the wrong sign in two, and missed the measured coefficients by 8 to 79 μV/K, while it gave another, Fe₂VAl, a false gap of about 1 eV. In later tests with the DFT code on ScAs and WSi₂, whose bands overlap by over 1 eV, it had the right signs, and missed their small coefficients by up to 7 μV/K. In our tests on 16 doped crystals with gaps under 1 eV in r²SCAN, it missed 66 measured coefficients by 20 μV/K in the median, and nine in ten by under 70."}, "notes": ["BoltzTraP2 interpolated the bands from 45 k-points that symmetry leaves distinct, and misses further points near the edges by about 1 meV.", "Each mass is that of one parabolic band with as many electrons and the same conductivity or Seebeck coefficient. Those are of the electrons alone, and count the undoped crystal's own among them.", "The values without an axis are for grains of all orientations side by side.", "While one sign of carrier conducts, the coefficient depends on how the relaxation time changes with energy, and not on its length. The second set of values has scattering in proportion to the density of states, which in doped crystals missed measurements by more, nearly always falling short, and sometimes had the wrong sign.", "The highest power factor is sought among the dopings of 10¹⁷ to 10²¹ per cm³ that give the coefficient the carriers' own sign, and leave the Fermi level within 0.5 eV of the gap.", "Doping only moves the Fermi level in the static crystal's bands, which is crude at 10²¹ per cm³. Phonon drag and polarons are left out, and whether the crystal can be so doped or so heated isn't calculated."], "caution": "Some of these results are doubtful; see the notes after them.", "structure": {"origin_choice": 2, "cell": {"a": 6.952, "c": 18.215}, "sites": [["Ag", "8e", 0, 0.25, 0.1386], ["Ag", "16f", 0.2927, 0, 0], ["Cr", "4a", 0, 0.75, 0.125], ["Si", "4b", 0, 0.25, 0.375], ["O", "16h", 0, 0.0544, 0.9261], ["O", "16h", 0, 0.0562, 0.3234]], "relaxed_in": "r²SCAN", "starting_structure": "a calculated one from the Materials Project"}, "values": {"net_doping_per_cm3": [1e+18, 1e+19, 1e+20, 1e+21], "seebeck_coefficient_microvolt_per_K": {"300 K": [-423, -230, -76, null], "600 K": [-505, -314, -136, null], "900 K": [-327, -358, -182, null]}, "seebeck_coefficient_with_scattering_by_density_of_states_microvolt_per_K": {"300 K": [-376, -188, -48, null], "600 K": [-460, -267, -95, null], "900 K": [-401, -312, -134, null]}, "seebeck_coefficient_by_axis_microvolt_per_K": {"a": {"300 K": [-422, -229, -77, null], "600 K": [-506, -315, -138, null], "900 K": [-337, -359, -183, null]}, "c": {"300 K": [-424, -231, -73, null], "600 K": [-504, -313, -134, null], "900 K": [-311, -356, -182, null]}}, "conductivity_over_relaxation_time_1e18_per_ohm_m_s": {"300 K": [0.049, 0.49, 4.7, null], "600 K": [0.048, 0.47, 4.5, null], "900 K": [0.11, 0.47, 4.4, null]}, "conductivity_over_relaxation_time_by_axis_1e18_per_ohm_m_s": {"a": {"300 K": [0.045, 0.45, 4.3, null], "600 K": [0.044, 0.43, 4.2, null], "900 K": [0.1, 0.43, 4.1, null]}, "c": {"300 K": [0.056, 0.57, 5.5, null], "600 K": [0.055, 0.55, 5.2, null], "900 K": [0.13, 0.54, 5.0, null]}}, "undoped_seebeck_coefficient_microvolt_per_K": {"600 K": -286, "900 K": -239}, "undoped_seebeck_coefficient_with_scattering_by_density_of_states_microvolt_per_K": {"600 K": -532, "900 K": -390}, "undoped_seebeck_coefficient_by_axis_microvolt_per_K": {"a": {"600 K": -297, "900 K": -253}, "c": {"600 K": -271, "900 K": -217}}, "undoped_conductivity_over_relaxation_time_1e18_per_ohm_m_s": {"600 K": 0.0059, "900 K": 0.094}, "undoped_conductivity_over_relaxation_time_by_axis_1e18_per_ohm_m_s": {"a": {"600 K": 0.0054, "900 K": 0.086}, "c": {"600 K": 0.0069, "900 K": 0.11}}, "undoped_carriers_of_each_sign_per_cm3": {"600 K": 9e+16, "900 K": 1.5e+18}, "fermi_level_above_the_conduction_band_bottom_eV": {"300 K": [-0.06, 0.01, 0.13, null], "600 K": [-0.18, -0.05, 0.11, null], "900 K": [-0.26, -0.13, 0.08, null]}, "conductivity_mass_in_electron_masses": {"300 K": [0.58, 0.58, 0.6, null], "600 K": [0.6, 0.6, 0.62, null], "900 K": [0.62, 0.62, 0.64, null]}, "seebeck_mass_in_electron_masses": {"300 K": [0.58, 0.57, 0.56, null], "600 K": [0.57, 0.57, 0.58, null], "900 K": [0.58, 0.58, 0.59, null]}, "highest_power_factor_over_relaxation_time_1e10_W_per_m_K2_s": {"300 K": 3.1, "600 K": 8.4, "900 K": 16}, "doping_at_that_power_factor_per_cm3": {"300 K": 4e+19, "600 K": 1e+20, "900 K": 2e+20}, "seebeck_coefficient_at_that_power_factor_microvolt_per_K": {"300 K": -135, "600 K": -134, "900 K": -126}, "gap_of_these_bands_eV": 0.68}, "ground_state": {"method": "r²SCAN", "program": "dft", "energy_above_hull_meV_per_atom": 0, "magnetic_order": "none"}, "notes_on_the_results": {"notes": ["The bands are r²SCAN's, corrected by a fit to HSE06's own levels at 33 k-points. Near the edges the fit misses a point that is left out of it by about 3 meV, on average.", "The bands have a gap of 0.68 eV, against next to no gap or overlap in r²SCAN with spin–orbit coupling. HSE06 was made self-consistent on a thin k-mesh, which can widen a narrow gap by about 0.05 eV.", "Within 0.3 eV of their bottom, the conduction bands have minima at Γ (one valley).", "If the real crystal has a gap, even HSE06 may leave it too narrow or closed, since the structure was relaxed without one, which can move the bonds that set it.", "The undoped crystal's own electrons and holes change the coefficient by 10 μV/K or more up to 10¹⁹ per cm³ at 900 K, and the second set's often at heavier doping and lower temperature too. Those values hang on the gap, and on giving electrons and holes the same relaxation time.", "The undoped values hang on the gap, and the coefficient above all on the assumption that electrons and holes have the same relaxation time. At 600 K they hold only for a perfect crystal, since a real one's defects can outnumber so few carriers. At 300 K the gap is too wide for the sums to give them.", "A null Seebeck coefficient at one doping is where the Fermi level would lie over 0.5 eV beyond the gap, which wasn't calculated.", "The remaining notes are on the crystal's structure and ground state.", "The ground state's bands, in r²SCAN, touch or overlap only slightly, and that functional can close a real gap."]}, "run_times": {"this_property": ["r²SCAN+SOC single point with band energies, 4 runs (32 atoms, 147 k-points): from 49 s (bands at 3 k-points) to 1.9 min (bands at 43 k-points) on 16 vCPUs, summing to 5.7 min.", "Gaussian-process model of a hybrid's correction to the bands, 3 runs: 1 to 2 s each on 4 vCPUs (AMD EPYC), summing to 4 s.", "HSE06+SOC single point with band energies, 5 runs (32 atoms, 9 k-points, bands at 6 k-points, light settings): 2.8 to 4.0 min each on 32 vCPUs (Intel Xeon), summing to 17 min.", "BoltzTraP2, band interpolation and Boltzmann transport (32 atoms, 8 bands, 45 irreducible k-points): 2 s on 4 vCPUs (AMD EPYC).", "BoltzTraP2, band interpolation and search for valleys (32 atoms, 8 bands, 45 irreducible k-points): 1 s on 4 vCPUs (AMD EPYC).", "Together these used 10 vCPU-hours."]}}